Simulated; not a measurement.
{"formula": "BeSe", "space_group": "F-43m", "property": "vacancy", "of": {"defect": "Be vacancy", "charge": 0}, "method": {"name": "r²SCAN supercell, relaxed in a fixed cell", "program": "dft", "known_error": "In 25 pure metals the vacancy's energy was 0.3 eV from the measured one on average and up to 1.1 eV off, and five vacancies other than O's in compounds with a gap were 0.2 to 1.1 eV too low; no alloy or metallic compound was checked, and of magnetic compounds only two oxides, whose O vacancies were 0.3 and 0.9 eV too high."}, "notes": ["It is in a supercell of 64 atoms that repeats every 10.3 Å.", "In the compound the chemical potential of Be is at most its element's, and wherever it is lower, the vacancy costs less by as much.", "A hybrid might put the form with bonded anions lowest, since a functional without exact exchange favours holes that are spread out. HSE with 34.5% exact exchange and spin–orbit coupling puts the Te–Te pair of CdTe's Cd vacancy 0.52 eV under the tetrahedral form (Kavanagh et al., arXiv:2103.00984).", "Only the neutral defect was calculated, though in a crystal with a gap a charged one may cost less.", "The remaining notes are on the crystal's structure and ground state.", "The gap in r²SCAN is typically 20 to 30% too narrow, by our tests."], "values": {"formation_energy_with_its_atom_put_in_its_element_eV": 4.02, "the_same_with_no_atom_moved_eV": 4.07, "element_as": "hcp Be (space group P6_3/mmc)", "change_of_net_moment_muB": 2.0}, "structure": {"cell": {"a": 5.162}, "sites": [["Be", "4a", 0, 0, 0], ["Se", "4c", 0.25, 0.25, 0.25]], "relaxed_in": "r²SCAN", "starting_structure": "a calculated one from the Materials Project"}, "ground_state": {"method": "r²SCAN", "program": "dft", "energy_above_hull_meV_per_atom": 0, "magnetic_order": "none"}, "notes_on_the_results": {"notes": ["Relaxing moves the nearest atoms: 4 Se by 0.03 Å outwards.", "The crystal's gap in r²SCAN is 3.12 eV, and the vacancy leaves 2.0 empty states about 0.3 eV above the valence band.", "A learned potential (PET-OMat) gave DFT its first guess, and found no other low minimum by pushing the atoms around this vacancy. A further starting structure for DFT had a new bond between two of the vacancy's anions. That gave no clearly lower form. Also relaxed: the same site from a starting structure with bonded anions, 0.66 eV higher (its largest move is Se's 0.60 Å and its shortest new contact is Se–Se at 2.48 Å)."]}, "run_times": {"this_property": ["The learned potential PET-OMat, relaxations of a supercell with a vacancy (63 atoms, 1 defect position): 25 s on 16 vCPUs (AMD EPYC).", "r²SCAN relaxation in a fixed cell, 4 runs (2×2×2 k-mesh): from 18 s (64 atoms, 4 steps) to 35 s (63 atoms, 6 steps) on 16 vCPUs (AMD EPYC), summing to 1.7 min.", "r²SCAN single point, 8 runs (63 atoms, spin-polarised): from 22 s to 44 s (both of those: 2×2×2 k-mesh) on 16 vCPUs (AMD EPYC), summing to 4.3 min.", "r²SCAN single point, 2 runs (2 atoms): 4 s (256 k-points) and 4 s (864 k-points) on 4 vCPUs (AMD EPYC).", "Together these used 1.7 vCPU-hours.", "Its runs, timed or not, include those on the perfect crystal, but not any shared ones behind its element's energy."]}}